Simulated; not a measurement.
{"formula": "Na3ScPu2Se6", "space_group": "C2/m", "property": "effective masses", "method": {"name": "r²SCAN+rVV10 without spin–orbit coupling or phonons, as the bare bands' conductivity masses, averaged over each edge's carriers at 300 K", "program": "The DFT code and BoltzTraP2 26.3.1", "known_error": "We have no test on magnets or on bands as narrow as its electrons', whose masses depend strongly on the functional, and whose real carriers often hop as small polarons."}, "notes": ["A carrier's mass is the harmonic mean over directions.", "The distance to the next band is the least at one k-point, among the states within 0.1 eV of the edge.", "A density-of-states mass is that of one band with both spins which would hold as many carriers.", "The moments are held in their order, which a real crystal may have lost at 300 K. Another order, even of nearly the same energy, can halve or double a heavy mass.", "Values are capped at 50 mₑ. A heavier mass is only rough, and the interpolation's noise can make it far too light.", "In reality an actinide's 5f bands are much changed by spin–orbit coupling and by correlation, which are left out, so the figures for any edge that is made of them are only a rough guide.", "Coordinates of k are in the reciprocal axes of the conventional cell.", "The remaining notes are on the crystal's structure and ground state.", "A partly filled 5f shell has several states in r²SCAN, and a calculation can end in one that is up to 0.1 eV per atom above the lowest, with another gap and another ranking of the magnetic orders.", "r²SCAN puts the filled 5f levels of plutonium too high and the empty ones too low, so the real gap may be much wider than r²SCAN's.", "r²SCAN+rVV10 can choose the wrong magnetic order, or give one to a crystal that really has none."], "caution": "Some of these results are doubtful; see the notes after them.", "structure": {"cell": {"a": 7.116, "b": 12.449, "c": 7.226, "beta": 109.45}, "sites": [["Na", "2a", 0, 0, 0], ["Na", "4g", 0, 0.3302, 0], ["Sc", "2d", 0, 0.5, 0.5], ["Pu", "4h", 0, 0.1661, 0.5], ["Se", "4i", 0.2609, 0, 0.7308], ["Se", "8j", 0.235, 0.342, 0.731]], "relaxed_in": "r²SCAN+rVV10", "starting_structure": "a calculated one from the Alexandria database"}, "values": {"electron_mass_mₑ": 17, "electron_masses_by_direction_mₑ": {"at 2° from a": 11, "along b": 16, "at 2° from the normal to the ab plane": "over 50"}, "electron_density_of_states_mass_mₑ": 12, "effective_density_of_conduction_states_at_300_K_per_cm3": 1e+21, "conduction_bottom_at": "zone-boundary point k = (0, 0, 0.5)", "distance_to_the_next_conduction_band_of_its_spin_eV": 0.0, "distance_to_the_conduction_bottom_of_the_other_spin_eV": 0.65, "hole_mass_mₑ": 0.63, "hole_masses_by_direction_mₑ": {"along b": 0.3, "at 4° from a": 0.78, "at 4° from the normal to the ab plane": 6.2}, "hole_density_of_states_mass_mₑ": 0.62, "effective_density_of_valence_states_at_300_K_per_cm3": 1.2e+19, "valence_top_at": "Γ", "distance_to_the_next_valence_band_of_its_spin_eV": 0.22, "distance_to_the_valence_top_of_the_other_spin_eV": 1.33}, "ground_state": {"method": "r²SCAN+rVV10", "program": "dft", "energy_above_hull_meV_per_atom": 10, "magnetic_order": "ferromagnetic", "kind_of_order_is_decided_in_this_method": false}, "notes_on_the_results": {"notes": ["The conduction band comes within 0.02 eV of its bottom at Γ too.", "Electrons, whose edge lies at the zone-boundary point k = (0, 0, 0.5): 11.3 mₑ at 2° from a, 15.7 along b and 50 at 2° from the normal to the ab plane, with a harmonic mean of 17.5. Their band comes within 0.02 eV of that edge at Γ, where the gap counts as direct. Their density-of-states mass, that of one band with both spins which would hold as many carriers as all their valleys do, is 12.1 mₑ. At the edge's own wavevector, the next band of its spin lies 0.03 eV higher. Among the states within 0.1 eV of the edge, that vertical distance falls to zero. The other spin's edge lies about 0.65 eV higher.", "HSE06 puts the conduction bottom at zone-boundary point k = (0.5, 0.5, −0.5), so the electrons' masses may differ from these.", "The gap of these bands, 0.53 eV, is well under HSE06's, 1.65, so their edges may be other states than the real ones, or have other shapes.", "The remaining notes are on the crystal's structure and ground state.", "The ground state's moments on plutonium are the spins alone, without the orbital moments that spin–orbit coupling brings. The real moments on plutonium, and their order, may be quite different, or they may vanish.", "The magnetic order is undecided, since the lowest states are too close to rank with confidence."]}, "run_times": {"this_property": ["r²SCAN+rVV10 single point with band energies, 6 runs (12 atoms, 192 k-points, spin-polarised): from 67 s (bands at 14 k-points) to 3.3 min (bands at 260 k-points) on 16 vCPUs (Intel Xeon), summing to 14 min.", "BoltzTraP2, band interpolation and Boltzmann transport (12 atoms, 10 bands, 593 irreducible k-points): 27 s on 4 vCPUs (Intel Xeon).", "Together these used 3.7 vCPU-hours."]}}